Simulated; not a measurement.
{"formula": "Y3MgNi", "space_group": "P2_1/m", "property": "orbital make-up of the electronic states", "method": {"name": "r²SCAN, with Löwdin's projections of the states", "program": "our DFT code", "known_error": "In our tests on 61 crystals, our DFT code and VASP agreed within 0.05 eV on a centre and 1 point on a share nine times in ten, but another choice of orbitals often changes a share by 10 to 60% of itself, and typically moves a centre by 0.1 eV, or by 0.3 for an early metal's d and 0.7 for a metal's p."}, "notes": ["Our DFT code projects the states on free atoms' orbitals, made orthogonal by Löwdin's method, and our own script averages over energy, so counts and shares are approximate.", "A shell's centre is the mean energy of the middle 80% of its filled states, over all its element's atoms, and its marks are the means around their 10% and 90% points. Its count includes its share of the bonds, so a formally empty shell has one too.", "Energies are from the Fermi level, and states are counted down to −12 eV, or −17 for Y 4d. A shell may have gaps between its marks, so its centre is a mean and needn't be a level. Weight in a distant band can pull a mark far out, and the centre too.", "Densities of states are of both spins, and are converged to about 5%, except beside narrow peaks and in dips. Those at the Fermi level are averaged over about 0.1 eV, so beside a steep edge they take in its tail.", "The rest of the states lies in shells that aren't named, such as most elements' outer s, or in no orbital, as between the atoms. Most metals' empty p shells aren't projected on, so their neighbours' counts and shares take in part of that weight.", "The d shell of Y is wide enough to take in part of the neighbours' states, so its weight in the filled states and at the Fermi level can be too high.", "The remaining notes are on the crystal's structure and ground state.", "r²SCAN can give a metal moments that are too large, or that the real one lacks, and can choose the wrong order."], "structure": {"cell": {"a": 8.658, "b": 3.721, "c": 9.135, "beta": 114.47}, "sites": [["Y", "2e", 0.0025, 0.25, 0.1739], ["Y", "2e", 0.6399, 0.25, 0.7732], ["Y", "2e", 0.7724, 0.25, 0.4491], ["Mg", "2e", 0.3374, 0.25, 0.9066], ["Ni", "2e", 0.3895, 0.25, 0.446]], "relaxed_in": "r²SCAN", "starting_structure": "a calculated one from the Alexandria database"}, "values": {"filled_shells": {"Y 4d": {"electrons_per_atom": 2.2, "centre_eV": -1.36, "lower_mark_eV": -3.0, "upper_mark_eV": -0.2}, "Ni 3d": {"electrons_per_atom": 8.9, "centre_eV": -2.04, "lower_mark_eV": -2.8, "upper_mark_eV": -1.1}}, "states_at_the_fermi_level_per_eV_per_atom": 0.69, "mean_states_per_eV_per_atom_in_ranges_from_the_fermi_level": {"−1.5 to 0 eV": 0.96, "−0.3 to 0 eV": 0.95, "0 to 0.3 eV": 0.8, "0 to 1.5 eV": 1.04}, "shares_at_the_fermi_level_percent": {"Y 4d": 69, "Ni 3d": 9, "the rest": 22}, "states_at_the_fermi_level_per_eV_per_atom_of_its_element": {"Y 4d": 0.79, "Ni 3d": 0.31}}, "ground_state": {"method": "r²SCAN", "program": "our DFT code", "energy_above_hull_meV_per_atom": 66, "magnetic_order": "antiferromagnetic"}, "notes_on_the_results": {"notes": ["Within 1.5 eV of the Fermi level the density of states, per eV and atom and averaged over about 0.1 eV, is highest (1.38) at −1.35 eV. Within 1.5 eV of the Fermi level it is lowest (0.69) at the Fermi level."]}, "run_times": {"this_property": ["Our DFT code, r²SCAN single point with density of states (20 atoms, 120 k-points, 720-point k-mesh for the density of states, spin-polarised): 19 min on 16 vCPUs (AMD EPYC)."]}}